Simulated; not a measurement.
{"title": "The residual resistivity of TaN (WC type) with Al on sites of Ta, 5.9 for each 100 of all its sites, which is 12% of its Ta sites", "composition, at.%": {"Ta": 44.1, "N": 50.0, "Al": 5.9}, "the perfect crystal": "TaN (WC type), P-6m2 (187)", "series": ["The residual resistivity of TaN (WC type) with Al on sites of Ta", "The residual resistivity of TaN (WC type) with defects, about 6 for each 100 of all the crystal's sites", "The residual resistivity of nitrides with Al on sites of the other element, about 6 for each 100 of all the crystal's sites"], "method": "The Kubo–Greenwood formula, summed by our own script on the levels and velocities of plane-wave PAW DFT in VASP 6.6.1, in r²SCAN, PBEsol and LDA, all on structures that PBEsol relaxed at 520 eV on 2×2×2 k-points. Each method has one self-consistent run on each cell, on 8 other inequivalent k-points, at 400 eV, with a Gaussian smearing of 0.1 eV and the PBE PAW datasets N, Al and Ta. The runs have no spin, and no moments were tried. A periodic cell conducts perfectly by itself, so each one's conductivity, as a mean over directions, was summed with an added scattering rate η of 0.1 to 0.5 eV (a Lorentzian's half width), and fitted to 1/(ρ + aη) + cη. The result is the cells' mean ρ, and the extrapolation is our own. The atoms are at rest, so it leaves out phonons, as well as grain boundaries, surfaces, spin–orbit coupling and localisation beyond the cell.", "structures found by": "Three supercells of different shapes each had 102 Ta and 102 N sites. In each, 12 random Ta atoms were replaced by Al. Each cell was shaken and relaxed on the learned potential PET-MAD, and PBEsol then relaxed its atoms and its cell. The disorder is frozen in, and wasn't annealed. We didn't calculate whether the crystal would hold so much, or would hold it in this form, so a real film may instead have other defects, clusters or a second phase.", "our tests": "We compared about 680 of our results with about 3 defects for each 100 sites, in PBEsol, with the dilute limit by another method and program, which they needn't match exactly. In hosts with ample carriers, about 530 defects with no spin gave a median of 0.99 times that limit, with four fifths between 0.78 and 1.22 times, and all between 0.3 and 2.5. Another 70 weak scatterers, whose limit is under 5 µΩ·cm, gave 0.8 to 2.3 times, and 34 that were run with spin 0.2 to 1.9. In semimetals and other hosts with few carriers, 46 gave 0.1 to 3.3 times. That leaves out the cases that we call unresolved and ten whose guests lay in another place, and no larger amount was compared. The functionals share these errors, so their spread is no bound on them.", "lab check": "This method narrowly passed its lab check on crystals. r²SCAN (or PBEsol, for three with moments) was off by a factor of 1.32 on average, where our limit for passing is 1.35, against the measured residual resistivities of 21 crystals with 2 to 26% of vacancies or solutes. It gave 0.6 to 1.3 times the measured value, but 3.5 times for one nitride whose perfect crystal is unstable. It put in the right order all ten pairs that differ only in amount, and whose measured values differ by over 20%. None had interstitials or exchanged atoms, and none was of NiAl, TiN, Ru, Mo, Rh or Ir.", "doubts": ["Some of these results are doubtful; see the notes after them."], "results": {"r²SCAN": {"the residual resistivity, in µΩ·cm": 440, "the same from each cell alone, µΩ·cm": [489, 429, 403], "the same from η of 0.2 to 0.6 eV, µΩ·cm": 452, "the same for the perfect crystal, which should give zero, µΩ·cm": 268.8, "states at the Fermi level, per eV and atom": 0.24}, "PBEsol": {"the residual resistivity, in µΩ·cm": 408, "the same from each cell alone, µΩ·cm": [443, 405, 375], "the same from η of 0.2 to 0.6 eV, µΩ·cm": 414, "the same for the perfect crystal, which should give zero, µΩ·cm": 179.2, "states at the Fermi level, per eV and atom": 0.27, "the perfect crystal's states there": 0.033}, "LDA": {"the residual resistivity, in µΩ·cm": 407, "the same from each cell alone, µΩ·cm": [439, 405, 377], "the same from η of 0.2 to 0.6 eV, µΩ·cm": 413, "the same for the perfect crystal, which should give zero, µΩ·cm": 178.3, "states at the Fermi level, per eV and atom": 0.27, "the perfect crystal's states there": 0.033}}, "the methods' range, as % of their mean": 8, "the resistivity over the number of defects for each 100 of all the sites, µΩ·cm": {"r²SCAN": 75, "PBEsol": 69, "LDA": 69}, "each element's rough share of the states at the Fermi level within the atoms' spheres, in r²SCAN, %": {"Ta": 87, "N": 12, "Al": 2}, "the relaxed cells, in PBEsol": {"density, g/cm³": 14.0, "the perfect crystal's density, g/cm³": 15.2, "swelling over the perfect crystal with as many sites, % by volume (unsure by 0.5 points or more)": -1.1, "the largest principal strain of any cell against the perfect crystal, at equal volumes, % (unsure by up to 2 points)": 0.4, "rms move of the atoms from their sites, Å": 0.03, "shortest and typical distance from an atom of the first element to the nearest of the second, Å": {"Al–Al": [2.71, 3.01], "Al–Ta": [2.78, 2.82], "Al–N": [2.03, 2.14], "Ta–Ta": [2.82, 2.85], "Ta–N": [2.15, 2.19], "N–N": [2.67, 2.84]}}, "the first cell": {"vectors, Å": [[8.752, 0.0, -8.557], [5.831, 10.108, 5.701], [7.286, -7.578, 8.549]], "atoms, Å": [["N", 1.46, 0.84, 1.45], ["N", 7.28, -4.21, 7.12], ["N", 5.81, -1.68, 4.27], ["N", 4.38, 0.85, -1.42], ["N", 4.37, 0.85, 1.43], ["N", 4.36, 0.85, 4.26], ["N", 10.2, -4.21, 4.27], ["N", 10.19, -4.21, 7.13], ["N", 2.92, 3.36, 1.42], ["N", 8.75, -1.67, 1.41], ["N", 8.74, -1.68, 4.26], ["N", 8.74, -1.69, 7.12], ["N", 7.3, 0.84, -4.26], ["N", 7.29, 0.85, -1.45], ["N", 7.29, 0.88, 1.45], ["N", 7.3, 0.86, 4.27], ["N", 7.28, 0.84, 7.11], ["N", 5.84, 3.36, 1.45], ["N", 5.83, 3.38, 4.28], ["N", 4.39, 5.89, 4.27], ["N", 13.11, -4.21, 1.41], ["N", 13.12, -4.21, 4.27], ["N", 5.83, 3.37, -1.44], ["N", 11.64, -1.65, -1.49], ["N", 11.65, -1.68, 1.39], ["N", 11.66, -1.68, 4.26], ["N", 11.66, -1.69, 7.12], ["N", 11.66, -1.68, 9.98], ["N", 10.23, 0.81, -4.26], ["N", 10.19, 0.85, -1.42], ["N", 10.2, 0.86, 1.4], ["N", 10.2, 0.84, 4.28], ["N", 10.2, 0.84, 7.12], ["N", 10.2, 0.84, 9.96], ["N", 8.75, 3.37, -1.43], ["N", 8.77, 3.37, 1.46], ["N", 8.74, 3.42, 4.34], ["N", 8.74, 3.39, 7.1], ["N", 7.3, 5.89, 1.42], ["N", 7.28, 5.89, 4.35], ["N", 7.35, 5.94, 7.2], ["N", 16.04, -4.21, 1.42], ["N", 8.75, 3.37, -4.27], ["N", 14.56, -1.68, -1.46], ["N", 14.57, -1.68, 1.41], ["N", 14.57, -1.68, 4.27], ["N", 14.58, -1.68, 7.14], ["N", 13.11, 0.84, -1.43], ["N", 13.11, 0.85, 1.41], ["N", 13.1, 0.85, 4.27], ["N", 13.11, 0.84, 7.12], ["N", 13.12, 0.84, 9.95], ["N", 5.85, 8.41, 4.31], ["N", 11.68, 3.36, -4.25], ["N", 11.67, 3.37, -1.43], ["N", 11.65, 3.37, 1.42], ["N", 11.66, 3.4, 4.3], ["N", 11.66, 3.41, 7.12], ["N", 11.66, 3.37, 9.95], ["N", 10.21, 5.9, -1.42], ["N", 10.21, 5.89, 1.45], ["N", 10.2, 5.88, 4.31], ["N", 10.16, 5.92, 7.18], ["N", 10.19, 5.88, 9.96], ["N", 8.74, 8.42, 4.32], ["N", 2.91, -1.66, 1.42], ["N", 17.49, -1.69, 1.42], ["N", 17.49, -1.68, 4.27], ["N", 16.03, 0.84, 1.41], ["N", 16.03, 0.84, 4.27], ["N", 16.03, 0.84, 7.13], ["N", 8.75, 8.42, 1.41], ["N", 14.58, 3.39, -1.43], ["N", 14.58, 3.37, 1.4], ["N", 14.57, 3.37, 4.27], ["N", 14.58, 3.37, 7.11], ["N", 14.57, 3.36, 9.97], ["N", 8.74, -6.75, 7.12], ["N", 13.13, 5.9, -1.4], ["N", 13.14, 5.91, 1.42], ["N", 13.12, 5.9, 4.25], ["N", 13.11, 5.9, 7.13], ["N", 7.28, -4.21, 4.25], ["N", 11.67, 8.42, 1.43], ["N", 5.82, -1.69, -1.41], ["N", 5.82, -1.68, 1.42], ["N", 18.95, 0.84, 4.27], ["N", 11.67, 8.42, -1.42], ["N", 17.5, 3.37, 1.4], ["N", 17.49, 3.36, 4.26], ["N", 17.49, 3.37, 7.12], ["N", 11.66, -6.73, 4.27], ["N", 16.03, 5.86, 1.38], ["N", 16.04, 5.9, 4.25], ["N", 10.21, -4.2, 1.4], ["N", 14.59, 8.42, -1.42], ["N", 8.76, -1.67, -4.24], ["N", 8.72, -1.65, -1.42], ["N", 20.41, 3.37, 4.26], ["N", 14.58, -6.73, 1.43], ["N", 13.11, -4.21, -1.46], ["N", 11.68, -1.83, -4.47], ["Al", 4.39, -2.53, 2.84], ["Al", 4.42, 2.56, 2.86], ["Al", 10.28, -2.63, -2.99], ["Al", 7.29, 2.53, 0.06], ["Al", 5.81, 5.03, 5.67], ["Al", 11.77, 0.08, -2.82], ["Al", 10.22, 2.55, 2.79], ["Al", 10.2, 2.46, 5.56], ["Al", 8.73, 5.01, 8.54], ["Al", 7.28, 7.57, 2.91], ["Al", 11.76, 5.04, 5.71], ["Al", 16.05, 7.57, 0.0], ["Ta", 14.58, 10.09, -2.85], ["Ta", 5.81, -5.05, 5.67], ["Ta", 8.74, 10.08, 2.86], ["Ta", 2.93, -0.01, 0.02], ["Ta", 2.94, -0.04, 2.87], ["Ta", 8.73, -5.05, 2.83], ["Ta", 8.74, -5.06, 5.7], ["Ta", 8.75, -5.05, 8.56], ["Ta", 7.29, -2.51, 0.0], ["Ta", 7.28, -2.52, 2.84], ["Ta", 7.27, -2.52, 5.68], ["Ta", 5.84, 0.0, -5.7], ["Ta", 5.83, 0.0, -2.84], ["Ta", 5.83, 0.0, 0.02], ["Ta", 5.83, 0.03, 2.85], ["Ta", 5.82, 0.0, 5.68], ["Ta", 4.38, 2.53, 0.02], ["Ta", 2.93, 5.05, 2.86], ["Ta", 11.65, -5.05, -0.03], ["Ta", 11.66, -5.05, 2.84], ["Ta", 11.66, -5.05, 5.71], ["Ta", 10.2, -2.51, -0.07], ["Ta", 10.2, -2.52, 2.83], ["Ta", 10.2, -2.52, 5.7], ["Ta", 10.2, -2.54, 8.56], ["Ta", 8.77, 0.0, -5.69], ["Ta", 8.73, 0.0, -2.84], ["Ta", 8.74, 0.02, -0.01], ["Ta", 8.74, 0.02, 2.84], ["Ta", 8.75, 0.0, 5.69], ["Ta", 8.75, 0.0, 8.54], ["Ta", 7.29, 2.53, -2.82], ["Ta", 7.3, 2.56, 2.87], ["Ta", 7.31, 2.53, 5.7], ["Ta", 5.84, 5.04, 0.02], ["Ta", 5.85, 5.06, 2.87], ["Ta", 14.57, -5.05, -0.02], ["Ta", 14.58, -5.05, 2.85], ["Ta", 13.09, -2.53, -2.92], ["Ta", 13.1, -2.51, -0.05], ["Ta", 13.11, -2.52, 2.83], ["Ta", 13.11, -2.53, 5.71], ["Ta", 11.65, 0.0, -0.03], ["Ta", 11.64, 0.02, 2.84], ["Ta", 11.65, 0.0, 5.69], ["Ta", 11.66, 0.01, 8.55], ["Ta", 11.68, -0.01, 11.4], ["Ta", 10.23, 2.51, -5.69], ["Ta", 10.22, 2.53, -2.84], ["Ta", 10.19, 2.53, 0.01], ["Ta", 10.2, 2.54, 8.5], ["Ta", 8.75, 5.05, -2.84], ["Ta", 8.75, 5.04, 0.03], ["Ta", 8.74, 5.05, 2.9], ["Ta", 8.73, 5.08, 5.75], ["Ta", 7.3, 7.57, 5.75], ["Ta", 16.03, -2.53, -0.01], ["Ta", 16.04, -2.53, 2.85], ["Ta", 14.57, 0.0, -0.02], ["Ta", 14.57, 0.01, 2.84], ["Ta", 14.57, 0.01, 5.7], ["Ta", 14.58, -0.01, 8.58], ["Ta", 13.14, 2.54, -2.87], ["Ta", 13.13, 2.54, -0.02], ["Ta", 13.1, 2.55, 2.86], ["Ta", 13.09, 2.55, 5.69], ["Ta", 13.1, 2.54, 8.53], ["Ta", 13.12, 2.51, 11.4], ["Ta", 11.68, 5.05, -2.85], ["Ta", 11.68, 5.06, 0.01], ["Ta", 11.66, 5.06, 2.88], ["Ta", 11.63, 5.06, 8.52], ["Ta", 10.21, 7.59, 0.01], ["Ta", 10.2, 7.57, 2.88], ["Ta", 10.2, 7.58, 5.74], ["Ta", 17.5, 0.0, 2.84], ["Ta", 17.5, 0.0, 5.7], ["Ta", 16.04, 2.53, -0.03], ["Ta", 16.04, 2.53, 2.83], ["Ta", 16.03, 2.53, 5.69], ["Ta", 16.04, 2.52, 8.55], ["Ta", 14.61, 5.07, -0.03], ["Ta", 14.59, 5.06, 2.82], ["Ta", 14.59, 5.06, 5.68], ["Ta", 13.14, 7.58, -2.84], ["Ta", 13.14, 7.59, 0.01], ["Ta", 13.14, 7.58, 2.86], ["Ta", 18.95, 2.52, 2.82], ["Ta", 18.95, 2.53, 5.69], ["Ta", 17.49, 5.06, 2.8]]}, "notes_on_the_results": {"doubts": ["The perfect crystal should give zero, but gives 270 µΩ·cm in r²SCAN, 180 µΩ·cm in PBEsol and 180 µΩ·cm in LDA, as the fit can take low transitions between a crystal's own bands for scattering. So the method may not resolve this value, which could be much too high.", "The perfect crystal has few or slow carriers, which so few k-points sample poorly, so with few or weak defects the value may be off severalfold."]}, "run_times": ["relaxations with the learned potential PET-MAD, and not DFT, 4 runs (204 atoms): 33 to 75 s each on 4 vCPUs (AMD EPYC).", "PBEsol relaxation, in VASP, 4 runs (204 atoms): 914 to 3,834 s each on 32 vCPUs (AMD EPYC).", "r²SCAN single point with optical matrix elements, in VASP, 6 runs (204 atoms): 927 to 1,935 s each on 32 vCPUs (AMD EPYC, Intel Xeon).", "PBEsol single point with optical matrix elements, in VASP, 6 runs (204 atoms): 705 to 1,326 s each on 32 vCPUs (AMD EPYC, Intel Xeon).", "LDA single point with optical matrix elements, in VASP, 6 runs (204 atoms): 562 to 924 s each on 32 vCPUs (AMD EPYC, Intel Xeon)."]}